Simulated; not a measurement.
{"formula": "ZnO", "space_group": "P6_3mc", "property": "a calculation that gave no result", "of": {"calculation": "the study of a defect in DD-RSH-CAM", "settings": {"put": "Er", "on": "Zn", "light": true}}, "method": {"name": "the study of a defect in DD-RSH-CAM, for the crystal as relaxed in r²SCAN", "program": "VASP 6.6.1"}, "notes": ["The remaining notes are on the crystal's structure and ground state.", "The gap of an oxide of Zn, Cd, In or tetravalent Sn in r²SCAN is often half the real one."], "structure": {"cell": {"a": 3.235, "c": 5.212}, "sites": [["Zn", "2b", "1/3", "2/3", 0], ["O", "2b", "1/3", "2/3", 0.3795]], "relaxed_in": "r²SCAN", "starting_structure": "a measured one from the Crystallography Open Database"}, "ground_state": {"method": "r²SCAN", "program": "our DFT code", "energy_above_hull_meV_per_atom": 0, "magnetic_order": "none"}, "notes_on_the_results": {"notes": ["Not enough of the hybrid's runs finished soundly to give an energy."]}, "run_times": {"this_calculation": ["Our DFT code, r²SCAN DFPT permittivity and Born charges with their ground state (4 atoms, 600 k-points, further k-points of its own for the field's response): 21 s on 4 vCPUs (Intel Xeon).", "Our DFT code, RPA@r²SCAN dielectric matrix at one q-point with its ground state (4 atoms, 18 k-points, 424 empty bands, 150 eV screening cutoff): 4 s on 4 vCPUs (Intel Xeon).", "Our DFT code, DD-RSH-CAM single point (4 atoms, 405 k-points): 11 s on 16 vCPUs (Intel Xeon).", "Our DFT code, DD-RSH-CAM's screened stand-in single point with band energies (4 atoms, 405 k-points, bands at 1 k-point): 10 s on 16 vCPUs (Intel Xeon).", "Our DFT code, r²SCAN single point (4 atoms, 245 k-points): 4 s on 4 vCPUs (Intel Xeon Platinum 8488C).", "Our DFT code, HSE06 single point with band energies (4 atoms, 405 k-points, bands at 1 k-point): 16 s on 16 vCPUs (AMD EPYC).", "Our DFT code, r²SCAN single point with band energies (4 atoms, 486 k-points, bands at 4 k-points): 6 s on 4 vCPUs (Intel Xeon Platinum 8488C).", "Our DFT code, r²SCAN DFPT Γ-point phonons, permittivity and Born charges with their ground state (4 atoms, 600 k-points, further k-points of its own for the field's response): 44 s on 4 vCPUs (Intel Xeon).", "pydefect, finite-size charge corrections, 10 runs: 2 to 4 s each on 4 vCPUs (AMD EPYC), summing to 30 s."]}}